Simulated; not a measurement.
{"formula": "IrPtSn2", "space_group": "Pmma", "property": "electric field gradients and quadrupole couplings", "method": {"name": "r²SCAN", "program": "dft", "known_error": "These runs use's own PAW data, which differ from the ground state's."}, "notes": ["The gradients are for atoms at rest. Vzz is the tensor's principal value of largest size. A coupling is the size of eQVzz/h, for the isotope's tabulated quadrupole moment Q (Stone, IAEA, INDC(NDS)-0833, 2021). A site's number counts its element's sites in the structure's order.", "Spin–orbit coupling is left out, which can move the gradients at and beside Pt, Ir and Sn. In our tests it moved some heavy elements' by next to nothing, and Bi's in Bi₂Se₃ by over half.", "We haven't compared a gradient at Pt with measurement, so the known error doesn't cover it."], "caution": "Some of these results are doubtful; see the notes after them.", "structure": {"cell": {"a": 5.554, "b": 4.063, "c": 7.045}, "sites": [["Ir", "2a", 0, 0, 0], ["Pt", "2d", 0, 0.5, 0.5], ["Sn", "2e", 0.25, 0, 0.3259], ["Sn", "2f", 0.25, 0.5, 0.8413]], "relaxed_in": "r²SCAN", "starting_structure": "a guess, made by putting other elements into a known structure and scaling its cell"}, "values": {"sites": {"Ir": {"Vzz_1e21_V_per_m2": -30.2, "asymmetry": 0.01, "Vzz_axis": "along a (towards a neighbouring Ir)", "isotope": "191Ir", "quadrupole_coupling_size_MHz": 596, "highest_NQR_line_MHz": 298}, "Pt": {"Vzz_1e21_V_per_m2": -23.4, "asymmetry": 0.08}, "Sn1": {"Vzz_1e21_V_per_m2": -9.2, "asymmetry": 0.22}, "Sn2": {"Vzz_1e21_V_per_m2": -10.2, "asymmetry": 0.07}}}, "ground_state": {"method": "r²SCAN", "program": "dft", "energy_above_hull_meV_per_atom": 7, "magnetic_order": "none"}, "notes_on_the_results": {"notes": ["Among the atoms of Ir, Vzz lies along 2 different directions.", "By Löwdin's projections in the DFT code, Ir's d orbitals hold 8.22 electrons, and dxy + dx²−y² − (dxz + dyz)/2 − dz² is +0.15, with z along the axis of Vzz. These counts move charge from anions to cations, so they compare only between sites with like neighbours, and to about 0.03 electron. A positive imbalance makes Vzz more positive, but uneven p orbitals, which aren't counted, often outweigh it.", "The gradient at Pt is what is left of large parts that cancel.", "The gradient at Ir is less sure than the known error says.", "At Pt, Sn1 and Sn2, a coarser mesh of k-points may change the gradient by up to a quarter, or by 0.04 × 10²¹ V/m² where it is small.", "The remaining notes are on the crystal's structure and ground state.", "The crystal's relaxation began in space group Pmc2_1 with 8 atoms in the primitive cell, and ended within 0.03 Å of the higher symmetry of space group Pmma.", "The crystal lies 7 meV per atom above another structure of this formula, one from OQMD in space group P-3m1."]}, "run_times": {"this_property": ["r²SCAN single point with electric field gradients (8 atoms, 2,464 k-points): 2.6 min on 4 vCPUs (Intel Xeon).", "r²SCAN single point with electric field gradients on a coarser k-mesh as a check (8 atoms, 1,176 k-points): 37 s on 4 vCPUs (Intel Xeon).", "r²SCAN single point (8 atoms, 540 k-points): 46 s on 4 vCPUs (Intel Xeon).", "Together these used 16 vCPU-minutes."]}}